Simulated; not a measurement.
{"fragment": "Ti(N(CH3)2)2(C2H5)Cl", "formula": "TiC6H17N2Cl", "face": "Al₃Ti(110)", "about": "Part of a network of reactions for the thermal atomic layer deposition of Al3Ti on itself. The slab was cut from the crystal at rev-vdW-DF2's lattice (a = 3.833, c = 8.610 Å), and is 8.1 Å thick, with its lowest 57% of atoms held and Al outermost. In rev-vdW-DF2 it had the lowest surface energy of 23 endings of 9 low-index faces that aren't polar, each in its smallest cell, at chemical potentials midway between those of the film's equilibria with its two neighbouring solids. In rev-vdW-DF2's tests of this slab with Cl, CO and an adatom, a finer k-mesh than the energies' moved an energy of adsorption by up to 0.03 eV (1.9%), a wider cell (where the site was the same) by 0.007 eV (0.5%), and more held layers by 0.07 eV (4.5%), where the percentages are of those energies' mean size.", "method": "Plane-wave PAW DFT. rev-vdW-DF2 made the structures and vibrations, from starts that learned potentials proposed, and r²SCAN+rVV10, optB88-vdW and RPBE are single points on those structures. optB88-vdW is close kin to rev-vdW-DF2, so their agreement shows little, and RPBE has no dispersion, so it binds large fragments too weakly. A star marks what is adsorbed. Each fragment is alone in its cell on a clean face, where a film that grows is crowded and rough. Energies are electronic, with no zero-point energy unless they say so. The slab is Al88Ti24, with its lowest 64 atoms held, in a cell of 1.87 nm² by 25 Å, with a dipole correction. Its k-mesh is 2×2 shifted for structures and 2×2 shifted for energies, which are extrapolated from a Gaussian smearing of 0.2 eV. Each energy had a search for lower electronic states. rev-vdW-DF2's also tested for a magnet, and the other methods have spin only where it found one. Free molecules and solids were relaxed in rev-vdW-DF2 too, in cells and meshes of their own, and each method has one cutoff for them and the slab. Atoms count as bonded within 1.22 times the sum of their covalent radii plus 0.1 Å, and hollows of different stacking aren't told apart. Wavenumbers are with the slab held still, so by the reduced mass the stretch of a bond to one of its atoms is too low, by up to about half where that atom is much the lighter.", "search": "The learned potential PET-MAD relaxed 112 starts, which were made by docking it at random sites. It then tried 96 changes to the lowest. Another learned potential relaxed 144 more starts. DFT relaxed 4 of the proposed structures.", "known_errors": ["Against 9 binding energies of H, O and small molecules on Ru, Rh and Ir, derived from measurements, the mean absolute error was 0.33 eV (29% of the mean size) in rev-vdW-DF2, 0.49 (43%) in r²SCAN+rVV10, 0.33 (29%) in optB88-vdW and 0.29 (25%) in RPBE. In rev-vdW-DF2, all of them were too strong. RPBE's error is mostly that of NH₃ and two alkanes, which it binds too weakly or not at all. In rev-vdW-DF2, 7 differences between them of over 0.2 eV (0.61 on average) were 25% off, and 100% had the right sign. So rev-vdW-DF2 missed our pass mark (0.2 eV and 25%, with differences under 50% off and 85% right in sign). Trends between faces are barely tested. No measured case had a halogen, a precursor or a large ligand, or was on Mo or a compound.", "In all 26 whole reactions that were checked against tabulated enthalpies (of metal halides, carbonyls and RuO₄), all four methods put the way from the gaseous precursor to the film too far uphill, by a mean 1.6 to 1.9 eV a molecule (47% to 57% of the mean size). Their spread doesn't show this error, and how it's shared among the steps is unknown.", "A random 75 early fragments were searched again, about three times as hard and from another seed. In rev-vdW-DF2 that found a state over 0.1 eV lower (3% of a mean formation energy) in 6 of them, by at most 0.8 eV. The larger ones among them had had about 50 to 65 starts on PET-MAD, where later ones have 112."], "first_starts_that_became_something_else_on_PET-MAD": {"Ti(N(CH3)2)2Cl* + C2H5*": 21, "Ti(N(CH3)2)2(C2H5)* + Cl*": 11, "Ti(N(CH3)2)(C2H5)Cl* + N(CH3)2*": 1}, "formation_energy_eV": {"reaction": "Ti(solid) + 6 CH4(g) + 2 NH3(g) + HCl(g) → Ti(N(CH3)2)2(C2H5)Cl* + 7 H2(g)", "rev-vdW-DF2": 0.83, "r²SCAN+rVV10": 1.11, "optB88-vdW": 0.52, "RPBE": 4.26, "range": "3.74 eV, 223% of their mean size (0.59 eV without RPBE)", "signs": "agree"}, "in_rev-vdW-DF2": {"bonded": "Ti to 4 Al and 1 Ti; C to 1 Al; N to 1 Al (×2); Cl to 1 Al", "bonds_to_the_slab_Å": {"Ti1–Al(s)": [2.8, 2.9, 2.96, 3.06], "Ti1–Ti(s)": [2.86], "C2–Al(s)": [2.43], "N13–Al(s)": [1.97], "N22–Al(s)": [1.96], "Cl27–Al(s)": [2.44]}, "own_bonds_Å": {"Ti1–C2": 2.23, "Ti1–C5": 2.52, "C2–C5": 1.54, "Ti1–H6": 2.1, "Ti1–N13": 2.32, "C9–N13": 1.48, "N13–C14": 1.47, "Ti1–N22": 2.3, "C18–N22": 1.48, "N22–C23": 1.48, "Ti1–Cl27": 2.44}, "bader_charge_e": -1.51, "bader_charges_e": {"Ti1": 1.35, "C2": -0.53, "C5": -0.01, "C9": 0.3, "N13": -1.34, "C14": 0.29, "C18": 0.29, "N22": -1.33, "C23": 0.29, "Cl27": -0.76}, "work_function_eV": {"clean": 4.31, "with_it": 3.75}, "d_band_centre_of_the_bonded_atoms_when_clean_eV": 1.23, "largest_move_of_a_slab_atom_Å": 0.17, "poses_and_their_eV_above_it_on_the_structures_mesh": [["Ti to 4 Al and 1 Ti; C to 1 Al; N to 1 Al (×2); Cl to 1 Al", 0.0], ["Ti to 4 Al and 1 Ti; C to 1 Al; N to 1 Al (×2); Cl to 1 Al", 0.12], ["Ti to 4 Al and 1 Ti; C to 1 Al; N to 1 Al (×2); Cl to 1 Al", 0.19], ["Ti to 2 Al and 1 Ti; N to 1 Al (×2)", 0.32]], "structure_Å": "Ti1 0.00 0.00 1.60; C2 0.35 -2.04 2.45; H3 -0.31 -2.92 2.48; H4 1.37 -2.42 2.32; C5 0.21 -1.27 3.77; H6 0.16 -0.15 3.69; H7 -0.69 -1.55 4.33; H8 1.09 -1.44 4.42; C9 2.56 1.71 2.88; H10 3.66 1.83 2.91; H11 2.20 1.60 3.92; H12 2.13 2.62 2.47; N13 2.21 0.51 2.07; C14 3.09 -0.56 2.56; H15 2.98 -1.48 1.98; H16 2.88 -0.79 3.63; H17 4.15 -0.25 2.51; C18 -2.70 -1.77 2.63; H19 -2.53 -1.82 3.72; H20 -3.79 -1.85 2.47; H21 -2.24 -2.64 2.15; N22 -2.20 -0.50 2.06; C23 -2.97 0.57 2.74; H24 -2.85 1.54 2.25; H25 -2.66 0.67 3.79; H26 -4.05 0.31 2.73; Cl27 -0.41 2.28 2.40; Ti(s) 0.02 0.12 -1.25; Al(s) -2.40 -0.62 0.11; Al(s) 2.41 0.89 0.15; Al(s) 0.21 2.63 0.07; Al(s) -0.16 -2.36 0.09"}, "run_times": ["a search for a fragment's poses with the learned potential PET-MAD (139 atoms): 997 s on 16 vCPUs (AMD EPYC).", "relaxations with a learned potential, and not DFT (139 atoms): 39 s on one shared H100.", "rev-vdW-DF2 relaxation of a slab, 5 runs (112 to 139 atoms): 39 to 720 s each on 16 vCPUs (AMD EPYC, Intel Xeon).", "rev-vdW-DF2 single point on a slab, with a search for lower electronic states, 3 runs (112 to 139 atoms): 31 to 775 s each on 16 vCPUs (AMD EPYC, Intel Xeon).", "r²SCAN+rVV10 single point on a slab, with a search for lower electronic states, 2 runs (112 to 139 atoms): 124 to 267 s each on 16 vCPUs (AMD EPYC, Intel Xeon).", "optB88-vdW single point on a slab, with a search for lower electronic states, 2 runs (112 to 139 atoms): 34 to 65 s each on 16 vCPUs (AMD EPYC).", "RPBE single point on a slab, with a search for lower electronic states, 2 runs (112 to 139 atoms): 22 to 33 s each on 16 vCPUs (AMD EPYC).", "rev-vdW-DF2 force constants of an adsorbate by finite differences in the DFT code, 5 runs (139 atoms): 723 to 2,444 s each on 16 vCPUs (AMD EPYC, Intel Xeon)."]}